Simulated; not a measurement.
{"material": "PdCu on Si(001)", "family": "metallic compounds on silicon and germanium", "design": {"semiconductor": "Si", "face": "(001)", "contact": "PdCu"}, "name": "PdCu on Si(001)", "semiconductor": "Si", "semiconductor_face": "(001)", "contact": "PdCu", "contact_structure": "relaxed from COD 9008813", "contact_space_group": "Pm-3m", "spin": "none, so any magnetic order is left out", "terminating_element": null, "segregated_element": null, "method": "Periodic cells of alternating semiconductor and contact, each with two interfaces and its own orientation of the contact, which takes the strain. The learned potential PET-MAD chose each cell's endings and arrangement. Our DFT code then relaxed all but the semiconductor's middle in r²SCAN (PAW, 480 eV). A barrier joins r²SCAN's Fermi level to the bulk's HSE06 band edges through the electrostatic potential in that middle, with spin–orbit coupling in the valence edge. It and the interface energy are means of the cell's two interfaces. The interface energy is against the bulk semiconductor and the strained contact, whose strain energy is the learned potential's, at the chemical potentials given, which are in the middle of any range that is left free, and against the pure element for any added atoms. That with no reservoir has each cell at the potentials that favour it least, of those that the two crystals allow. A relaxation has settled once its forces are under 0.12 eV/Å and the next step promises under 0.03 eV, or once they are under 0.35 eV/Å and two steps have gained under 0.03 eV.", "check_against_measurements": {"summary": "This method failed its comparison with measurements on such contacts. Against published barriers of 12 compound contacts on Si and Ge, half of them sputtered nitrides and most with one reading, it was 0.30 eV off (root mean square). The difference between two contacts was 0.36 eV off, which is worse than the 0.26 eV of predicting none, and had the right sign in only 7 of 18 pairs that differ by 0.2 eV or more. Three of the nitrides, including the worst miss, had an amorphous layer at the interface, which the calculation lacks, but it fails without them too. SiGe and interface energies are unchecked. So these values are this method's, and aren't known to be a real contact's.", "properties": {}}, "notes": ["every interface is clean and at 0 K; the search lets the outer 3 to 4 Å of each crystal mix, which for a reactive metal can take up most or all of the contact, as that may be only 11 Å thick", "the search is short and can miss the lowest arrangement, and the barriers have no image lowering or band bending", "the k-mesh is shifted to leave out the zone's centre, so states at a band's very edge aren't sampled; a negative barrier means that the Fermi level lies in the band, and its size is rough", "VASP supplied the band edges' small steps from the k-mesh to the true extrema, and the spin–orbit shift"], "caution": "Some of these results are doubtful; see the notes after them.", "electron_barrier_eV": 0.59, "hole_barrier_eV": 0.53, "hse06_band_gap_eV": 1.12, "interface_energy_J_per_m2": -1.18, "interface_energy_with_no_reservoir_J_per_m2": -1.03, "values_are": "means over the cells", "cells_without_a_result": 0, "barrier_standard_error_eV": 0.07, "barrier_standard_error_is": "from the 0.14 eV by which such a contact's cells usually scatter", "chemical_potentials_against_the_elements_eV": {"Si": 0.0, "Pd": -0.13, "Cu": -0.13}, "cells": [{"contact_face": "(100)", "contact_strains_percent": [2.0, 2.0], "area_angstrom2": 74.0, "formula": "Cu32Pd43Si95", "electron_barrier_eV": 0.65, "hole_barrier_eV": 0.46, "interface_energy_J_per_m2": -1.21, "depth_of_the_deepest_atom_whose_bonding_differs_from_the_bulks_angstrom": 4.2, "k_mesh": [4, 4, 1], "largest_force_eV_per_angstrom": 0.06, "relaxation_settled": true, "thickest_mixed_layer_angstrom": 5.2, "contact_atoms": 75, "contact_atoms_over_3.6_angstrom_from_the_semiconductors": 12, "structure_from_the_learned_potential": {"lattice_angstrom": [[3.846, 7.693, 0.0], [-7.693, 3.846, 0.0], [-5.129, -1.406, 37.855]], "species": ["Pd", "Pd", "Pd", "Pd", "Pd", "Pd", "Pd", "Pd", "Si", "Si", "Cu", "Cu", "Si", "Si", "Cu", "Cu", "Pd", "Si", "Cu", "Pd", "Pd", "Pd", "Cu", "Si", "Si", "Cu", "Si", "Pd", "Pd", "Pd", "Pd", "Pd", "Si", "Si", "Pd", "Cu", "Si", "Si", "Si", "Si", "Si", "Si", "Si", "Si", "Si", "Si", "Si", "Si", "Si", "Si", "Si", "Si", "Si", "Si", "Si", "Si", "Si", "Si", "Si", "Si", "Si", "Si", "Si", "Si", "Si", "Si", "Si", "Si", "Si", "Si", "Si", "Si", "Si", "Si", "Si", "Si", "Si", "Si", "Si", "Si", "Si", "Si", "Si", "Si", "Si", "Si", "Si", "Si", "Si", "Si", "Si", "Si", "Si", "Si", "Si", "Si", "Si", "Si", "Si", "Si", "Si", "Si", "Si", "Si", "Si", "Si", "Si", "Si", "Si", "Si", "Si", "Pd", "Pd", "Pd", "Si", "Cu", "Pd", "Pd", "Si", "Cu", "Si", "Si", "Si", "Pd", "Pd", "Pd", "Cu", "Pd", "Cu", "Cu", "Si", "Pd", "Cu", "Cu", "Si", "Si", "Si", "Si", "Pd", "Pd", "Pd", "Pd", "Pd", "Pd", "Pd", "Cu", "Cu", "Cu", "Cu", "Cu", "Cu", "Cu", "Cu", "Cu", "Pd", "Pd", "Pd", "Pd", "Pd", "Pd", "Pd", "Pd", "Cu", "Cu", "Cu", "Cu", "Cu", "Cu", "Cu", "Cu"], "cartesian_positions_angstrom": [[-3.448, 2.665, -17.025], [0.563, 1.033, -16.974], [-0.852, 3.767, -16.873], [-4.414, 6.114, -16.989], [2.367, 5.093, -16.888], [-2.537, 9.718, -16.716], [1.058, 7.568, -16.646], [-1.707, 6.872, -16.424], [-2.801, 4.772, -15.946], [0.225, 5.515, -15.704], [-5.17, 4.055, -15.583], [1.337, 3.082, -15.66], [3.33, 7.043, -15.626], [-0.638, 8.929, -15.434], [-1.399, 1.66, -15.491], [-3.96, 7.804, -15.034], [-3.135, 3.077, -14.296], [-1.95, 7.348, -13.932], [-3.793, 5.627, -13.864], [-0.42, 3.819, -13.919], [0.638, 1.084, -14.018], [1.936, 5.698, -14.043], [-2.992, 9.795, -13.884], [-5.761, 7.11, -13.441], [-5.192, 3.683, -13.201], [-0.418, 8.86, -12.974], [-1.59, 1.77, -13.04], [-0.454, 6.191, -12.51], [-3.753, 7.717, -12.114], [3.195, 7.657, -11.766], [-3.271, 3.926, -11.622], [-5.707, 5.484, -11.569], [-0.906, 3.881, -11.509], [0.885, 7.758, -11.303], [-2.018, 10.184, -11.296], [1.465, 4.474, -11.447], [-4.074, 9.452, -10.413], [-0.138, 1.901, -10.357], [-3.682, 5.928, -10.339], [-3.744, 2.012, -10.206], [0.0, 5.875, -10.083], [-5.742, 5.76, -8.984], [-1.97, 9.605, -8.901], [-1.891, 1.941, -8.774], [1.941, 5.695, -8.796], [-1.93, 5.835, -8.79], [-5.778, 3.851, -7.564], [-5.778, 7.617, -7.498], [1.946, 7.677, -7.473], [-1.926, 7.746, -7.465], [-1.92, 3.88, -7.457], [0.01, 7.697, -6.121], [-3.872, 3.851, -6.14], [-3.858, 7.688, -6.122], [-7.666, 3.849, -6.131], [0.007, 3.844, -6.115], [0.0, 9.616, -4.76], [-3.846, 5.77, -4.76], [-3.846, 9.616, -4.76], [0.0, 1.923, -4.76], [0.0, 5.77, -4.76], [1.923, 5.77, -3.4], [-1.923, 1.923, -3.4], [-1.923, 5.77, -3.4], [-1.923, 9.616, -3.4], [-5.77, 5.77, -3.4], [1.923, 7.693, -2.04], [-1.923, 3.846, -2.04], [-1.923, 7.693, -2.04], [-5.77, 3.846, -2.04], [-5.77, 7.693, -2.04], [-3.846, 7.693, -0.68], [-7.693, 3.846, -0.68], [0.0, 3.846, -0.68], [0.0, 7.693, -0.68], [-3.846, 3.846, -0.68], [-3.846, 9.616, 0.68], [0.0, 1.923, 0.68], [0.0, 5.77, 0.68], [0.0, 9.616, 0.68], [-3.846, 5.77, 0.68], [-1.923, 5.77, 2.04], [-1.923, 9.616, 2.04], [-5.77, 5.77, 2.04], [1.923, 5.77, 2.04], [-1.923, 1.923, 2.04], [-1.923, 7.693, 3.4], [-5.77, 3.846, 3.4], [-5.77, 7.693, 3.4], [1.923, 7.693, 3.4], [-1.923, 3.846, 3.4], [0.0, 3.846, 4.76], [0.0, 7.693, 4.76], [-3.846, 3.846, 4.76], [-3.846, 7.693, 4.76], [-3.846, 11.539, 4.76], [-0.049, 5.755, 6.096], [0.001, 9.611, 6.114], [-3.864, 5.772, 6.121], [-3.769, 9.615, 6.112], [0.007, 1.926, 6.179], [1.942, 5.698, 7.356], [-1.965, 5.816, 7.478], [-1.972, 2.01, 7.526], [-1.858, 9.574, 7.557], [-5.742, 5.866, 7.563], [1.594, 7.568, 8.674], [-5.57, 3.842, 8.835], [-1.948, 3.974, 8.948], [-1.852, 7.638, 8.975], [-5.604, 7.825, 8.945], [-0.052, 1.048, 8.988], [-3.885, 9.719, 9.374], [-2.572, 1.882, 10.159], [0.089, 4.253, 10.18], [-3.8, 7.275, 10.352], [0.024, 6.985, 10.394], [-3.864, 4.405, 10.428], [2.764, 7.632, 10.889], [-6.376, 3.685, 11.105], [-2.098, 5.915, 11.318], [-5.354, 6.05, 11.614], [-4.398, 2.311, 11.662], [-0.033, 2.217, 11.646], [2.654, 5.571, 12.103], [-0.085, 5.077, 12.444], [1.26, 8.35, 12.56], [-2.388, 3.543, 12.59], [-1.234, 7.829, 12.536], [-3.606, 7.251, 12.917], [-2.77, 9.588, 12.884], [-5.036, 4.318, 13.299], [-7.799, 3.915, 13.36], [-6.029, 7.042, 13.658], [-2.095, 5.633, 14.015], [1.341, 6.399, 14.054], [-0.647, 2.573, 14.027], [-0.109, 9.668, 14.136], [-4.678, 8.935, 14.987], [-0.014, 4.669, 15.137], [-0.746, 7.411, 15.063], [1.908, 8.52, 15.104], [-2.188, 10.067, 15.138], [-4.03, 6.153, 15.226], [-2.693, 3.62, 15.274], [-6.694, 5.142, 15.283], [-0.747, 2.612, 16.633], [-4.037, 11.05, 16.623], [-4.863, 4.18, 16.656], [-0.074, 9.436, 16.659], [1.223, 6.423, 16.624], [-5.93, 7.218, 16.578], [-2.826, 8.021, 16.652], [-1.907, 5.633, 16.71], [1.909, 8.494, 18.034], [-4.753, 8.988, 18.035], [-2.103, 10.045, 18.088], [-0.721, 7.411, 18.063], [0.043, 4.613, 18.064], [-6.745, 5.215, 18.024], [-4.024, 6.184, 18.072], [-2.772, 3.591, 18.088], [-0.782, 2.654, 19.445], [-3.983, 11.119, 19.441], [-4.923, 4.274, 19.548], [-0.034, 9.456, 19.498], [1.205, 6.41, 19.47], [-5.934, 7.122, 19.485], [-2.813, 7.961, 19.469], [-1.912, 5.566, 19.466]]}, "structure_relaxed_in_r2scan": {"lattice_angstrom": [[3.846, 7.693, 0.0], [-7.693, 3.846, 0.0], [-5.127, -1.417, 37.875]], "species": ["Pd", "Pd", "Pd", "Pd", "Pd", "Pd", "Pd", "Pd", "Si", "Si", "Cu", "Cu", "Si", "Si", "Cu", "Cu", "Pd", "Si", "Cu", "Pd", "Pd", "Pd", "Cu", "Si", "Si", "Cu", "Si", "Pd", "Pd", "Pd", "Pd", "Pd", "Si", "Si", "Pd", "Cu", "Si", "Si", "Si", "Si", "Si", "Si", "Si", "Si", "Si", "Si", "Si", "Si", "Si", "Si", "Si", "Si", "Si", "Si", "Si", "Si", "Si", "Si", "Si", "Si", "Si", "Si", "Si", "Si", "Si", "Si", "Si", "Si", "Si", "Si", "Si", "Si", "Si", "Si", "Si", "Si", "Si", "Si", "Si", "Si", "Si", "Si", "Si", "Si", "Si", "Si", "Si", "Si", "Si", "Si", "Si", "Si", "Si", "Si", "Si", "Si", "Si", "Si", "Si", "Si", "Si", "Si", "Si", "Si", "Si", "Si", "Si", "Si", "Si", "Si", "Si", "Pd", "Pd", "Pd", "Si", "Cu", "Pd", "Pd", "Si", "Cu", "Si", "Si", "Si", "Pd", "Pd", "Pd", "Cu", "Pd", "Cu", "Cu", "Si", "Pd", "Cu", "Cu", "Si", "Si", "Si", "Si", "Pd", "Pd", "Pd", "Pd", "Pd", "Pd", "Pd", "Cu", "Cu", "Cu", "Cu", "Cu", "Cu", "Cu", "Cu", "Cu", "Pd", "Pd", "Pd", "Pd", "Pd", "Pd", "Pd", "Pd", "Cu", "Cu", "Cu", "Cu", "Cu", "Cu", "Cu", "Cu"], "cartesian_positions_angstrom": [[-3.477, 2.672, -17.037], [0.544, 1.052, -16.993], [-0.859, 3.82, -16.883], [-4.422, 6.101, -17.018], [2.372, 5.107, -16.898], [-2.526, 9.726, -16.704], [1.085, 7.598, -16.678], [-1.672, 6.86, -16.467], [-2.82, 4.786, -15.954], [0.249, 5.545, -15.715], [-5.189, 4.081, -15.562], [1.343, 3.081, -15.667], [3.332, 7.062, -15.62], [-0.619, 8.914, -15.425], [-1.4, 1.705, -15.504], [-3.933, 7.765, -15.049], [-3.133, 3.084, -14.311], [-1.924, 7.373, -13.932], [-3.747, 5.623, -13.821], [-0.418, 3.828, -13.951], [0.576, 1.058, -14.022], [1.948, 5.671, -14.079], [-2.998, 9.79, -13.882], [-5.733, 7.114, -13.446], [-5.203, 3.684, -13.186], [-0.388, 8.877, -12.98], [-1.595, 1.814, -12.975], [-0.437, 6.19, -12.528], [-3.711, 7.693, -12.064], [3.189, 7.632, -11.745], [-3.259, 3.91, -11.623], [-5.721, 5.476, -11.607], [-0.873, 3.892, -11.502], [0.878, 7.749, -11.303], [-2.011, 10.122, -11.323], [1.492, 4.543, -11.505], [-4.05, 9.451, -10.359], [-0.132, 1.882, -10.345], [-3.704, 5.904, -10.313], [-3.762, 1.999, -10.172], [-0.012, 5.869, -10.075], [-5.736, 5.752, -8.974], [-1.982, 9.607, -8.892], [-1.888, 1.935, -8.766], [1.934, 5.693, -8.791], [-1.944, 5.827, -8.784], [-5.782, 3.851, -7.559], [-5.788, 7.615, -7.493], [1.941, 7.672, -7.463], [-1.93, 7.738, -7.458], [-1.926, 3.875, -7.447], [0.006, 7.696, -6.117], [-3.877, 3.849, -6.136], [-3.863, 7.686, -6.121], [-7.668, 3.848, -6.128], [0.003, 3.843, -6.111], [0.0, 9.616, -4.76], [-3.846, 5.77, -4.76], [-3.846, 9.616, -4.76], [0.0, 1.923, -4.76], [0.0, 5.77, -4.76], [1.923, 5.77, -3.4], [-1.923, 1.923, -3.4], [-1.923, 5.77, -3.4], [-1.923, 9.616, -3.4], [-5.77, 5.77, -3.4], [1.923, 7.693, -2.04], [-1.923, 3.846, -2.04], [-1.923, 7.693, -2.04], [-5.77, 3.846, -2.04], [-5.77, 7.693, -2.04], [-3.846, 7.693, -0.68], [-7.693, 3.846, -0.68], [0.0, 3.846, -0.68], [0.0, 7.693, -0.68], [-3.846, 3.846, -0.68], [-3.846, 9.616, 0.68], [0.0, 1.923, 0.68], [0.0, 5.77, 0.68], [0.0, 9.616, 0.68], [-3.846, 5.77, 0.68], [-1.923, 5.77, 2.04], [-1.923, 9.616, 2.04], [-5.77, 5.77, 2.04], [1.923, 5.77, 2.04], [-1.923, 1.923, 2.04], [-1.923, 7.693, 3.4], [-5.77, 3.846, 3.4], [-5.77, 7.693, 3.4], [1.923, 7.693, 3.4], [-1.923, 3.846, 3.4], [0.0, 3.846, 4.76], [0.0, 7.693, 4.76], [-3.846, 3.846, 4.76], [-3.846, 7.693, 4.76], [-3.846, 11.539, 4.76], [-0.047, 5.755, 6.093], [-0.001, 9.613, 6.113], [-3.876, 5.774, 6.107], [-3.779, 9.618, 6.107], [0.005, 1.932, 6.158], [1.944, 5.7, 7.365], [-1.972, 5.815, 7.461], [-1.966, 1.998, 7.53], [-1.871, 9.567, 7.55], [-5.747, 5.87, 7.552], [1.563, 7.565, 8.681], [-5.58, 3.841, 8.813], [-1.962, 3.969, 8.92], [-1.868, 7.642, 8.938], [-5.627, 7.813, 8.955], [-0.063, 1.063, 8.991], [-3.94, 9.725, 9.421], [-2.576, 1.849, 10.178], [0.055, 4.238, 10.169], [-3.789, 7.246, 10.314], [-0.036, 6.963, 10.372], [-3.864, 4.374, 10.424], [2.775, 7.648, 10.892], [-6.374, 3.707, 11.105], [-2.132, 5.915, 11.342], [-5.324, 6.038, 11.62], [-4.405, 2.301, 11.663], [-0.012, 2.212, 11.668], [2.656, 5.635, 12.161], [-0.081, 5.079, 12.439], [1.27, 8.337, 12.573], [-2.387, 3.514, 12.615], [-1.224, 7.806, 12.596], [-3.625, 7.298, 12.898], [-2.745, 9.597, 12.873], [-5.023, 4.306, 13.3], [-7.764, 3.926, 13.402], [-6.02, 7.038, 13.658], [-2.095, 5.649, 13.97], [1.318, 6.395, 14.053], [-0.632, 2.55, 14.037], [-0.094, 9.657, 14.159], [-4.703, 8.957, 15.018], [-0.016, 4.656, 15.148], [-0.757, 7.404, 15.117], [1.893, 8.507, 15.129], [-2.184, 10.069, 15.139], [-4.0, 6.185, 15.22], [-2.694, 3.636, 15.295], [-6.68, 5.156, 15.297], [-0.755, 2.608, 16.644], [-4.033, 11.052, 16.625], [-4.857, 4.198, 16.656], [-0.07, 9.453, 16.67], [1.222, 6.419, 16.638], [-5.93, 7.2, 16.57], [-2.823, 8.032, 16.65], [-1.909, 5.633, 16.728], [1.911, 8.487, 18.046], [-4.762, 8.98, 18.027], [-2.1, 10.058, 18.092], [-0.725, 7.423, 18.072], [0.051, 4.604, 18.074], [-6.754, 5.213, 18.038], [-4.02, 6.2, 18.09], [-2.766, 3.594, 18.1], [-0.789, 2.66, 19.482], [-4.0, 11.088, 19.431], [-4.899, 4.278, 19.538], [-0.032, 9.466, 19.518], [1.189, 6.4, 19.494], [-5.947, 7.122, 19.502], [-2.812, 7.986, 19.49], [-1.898, 5.563, 19.475]]}}, {"contact_face": "(100)", "contact_strains_percent": [-3.8, -3.8], "area_angstrom2": 74.0, "formula": "Cu36Pd49Si83", "electron_barrier_eV": 0.58, "hole_barrier_eV": 0.54, "interface_energy_J_per_m2": -1.17, "rough_electron_barriers_at_the_semiconductors_upper_and_lower_faces_from_the_field_in_its_middle_eV": [0.66, 0.5], "depth_of_the_deepest_atom_whose_bonding_differs_from_the_bulks_angstrom": 5.5, "k_mesh": [4, 4, 1], "largest_force_eV_per_angstrom": 0.078, "relaxation_settled": true, "thickest_mixed_layer_angstrom": 5.6, "contact_atoms": 85, "contact_atoms_over_3.6_angstrom_from_the_semiconductors": 24, "structure_from_the_learned_potential": {"lattice_angstrom": [[3.846, 7.693, 0.0], [-7.693, 3.846, 0.0], [-4.203, -2.294, 36.582]], "species": ["Pd", "Pd", "Pd", "Pd", "Pd", "Pd", "Pd", "Pd", "Pd", "Si", "Si", "Si", "Cu", "Cu", "Cu", "Cu", "Cu", "Cu", "Si", "Pd", "Cu", "Pd", "Cu", "Pd", "Cu", "Pd", "Si", "Pd", "Pd", "Si", "Pd", "Si", "Pd", "Si", "Pd", "Pd", "Si", "Si", "Si", "Pd", "Si", "Si", "Si", "Si", "Si", "Si", "Si", "Si", "Si", "Si", "Si", "Si", "Si", "Si", "Si", "Si", "Si", "Si", "Si", "Si", "Si", "Si", "Si", "Si", "Si", "Si", "Si", "Si", "Si", "Si", "Si", "Si", "Si", "Si", "Si", "Si", "Si", "Si", "Si", "Si", "Si", "Si", "Si", "Si", "Si", "Si", "Si", "Si", "Si", "Si", "Si", "Si", "Si", "Si", "Si", "Si", "Si", "Si", "Si", "Si", "Si", "Si", "Si", "Pd", "Pd", "Pd", "Si", "Pd", "Si", "Si", "Pd", "Si", "Si", "Si", "Pd", "Pd", "Pd", "Pd", "Pd", "Cu", "Si", "Pd", "Cu", "Cu", "Cu", "Cu", "Cu", "Cu", "Cu", "Si", "Cu", "Si", "Pd", "Pd", "Pd", "Pd", "Pd", "Pd", "Pd", "Pd", "Pd", "Cu", "Cu", "Cu", "Cu", "Cu", "Cu", "Cu", "Cu", "Cu", "Pd", "Pd", "Pd", "Pd", "Pd", "Pd", "Pd", "Pd", "Pd", "Cu", "Cu", "Cu", "Cu", "Cu", "Cu", "Cu", "Cu", "Cu"], "cartesian_positions_angstrom": [[-6.738, 4.072, -15.756], [-4.122, 9.187, -15.683], [0.898, 6.64, -15.453], [-2.814, 5.422, -15.519], [-4.037, 2.768, -15.632], [-5.472, 6.626, -15.626], [-0.25, 4.001, -15.477], [-1.546, 7.923, -15.343], [-1.494, 1.502, -15.446], [-4.864, 4.649, -14.439], [-3.601, 7.368, -14.295], [0.404, 8.64, -14.196], [2.974, 7.061, -14.015], [1.675, 4.747, -13.906], [-2.247, 3.598, -13.926], [-2.095, 10.152, -13.835], [-0.849, 5.672, -13.586], [-7.048, 4.758, -13.188], [-0.044, 3.274, -13.011], [-5.287, 6.39, -12.712], [1.029, 6.816, -12.67], [-1.926, 1.568, -12.434], [-4.104, 3.685, -12.453], [-3.855, 8.886, -12.387], [-2.752, 6.334, -12.261], [-0.927, 8.486, -12.111], [3.175, 7.304, -11.618], [-1.641, 4.08, -11.296], [1.174, 4.687, -11.226], [-0.711, 6.293, -10.958], [-6.112, 3.13, -10.971], [-4.418, 7.169, -10.633], [0.174, 1.76, -10.566], [-3.664, 2.358, -10.45], [1.199, 7.659, -10.184], [-4.039, 4.957, -10.109], [-3.743, 9.248, -9.851], [-2.039, 5.716, -9.003], [-1.716, 2.033, -9.008], [0.005, 3.953, -8.848], [-5.889, 5.781, -8.819], [1.881, 5.711, -8.824], [-1.659, 9.668, -8.805], [1.893, 7.75, -7.571], [-1.873, 7.652, -7.582], [-2.0, 3.856, -7.478], [-5.788, 3.859, -7.445], [-5.721, 7.653, -7.365], [0.006, 7.689, -6.155], [-3.888, 3.854, -6.091], [-3.747, 7.697, -6.122], [-7.734, 3.84, -6.141], [-0.026, 3.848, -6.105], [0.0, 9.616, -4.76], [-3.846, 5.77, -4.76], [-3.846, 9.616, -4.76], [0.0, 1.923, -4.76], [0.0, 5.77, -4.76], [1.923, 5.77, -3.4], [-1.923, 1.923, -3.4], [-1.923, 5.77, -3.4], [-1.923, 9.616, -3.4], [-5.77, 5.77, -3.4], [1.923, 7.693, -2.04], [-1.923, 3.846, -2.04], [-1.923, 7.693, -2.04], [-5.77, 3.846, -2.04], [-5.77, 7.693, -2.04], [-3.846, 7.693, -0.68], [-7.693, 3.846, -0.68], [0.0, 3.846, -0.68], [0.0, 7.693, -0.68], [-3.846, 3.846, -0.68], [-3.846, 9.616, 0.68], [0.0, 1.923, 0.68], [0.0, 5.77, 0.68], [0.0, 9.616, 0.68], [-3.846, 5.77, 0.68], [-1.923, 5.77, 2.04], [-1.923, 9.616, 2.04], [-5.77, 5.77, 2.04], [1.923, 5.77, 2.04], [-1.923, 1.923, 2.04], [-1.923, 7.693, 3.4], [-5.77, 3.846, 3.4], [-5.77, 7.693, 3.4], [1.923, 7.693, 3.4], [-1.923, 3.846, 3.4], [0.0, 3.846, 4.76], [0.0, 7.693, 4.76], [-3.846, 3.846, 4.76], [-3.846, 7.693, 4.76], [-3.846, 11.539, 4.76], [-0.011, 5.749, 6.22], [-0.008, 9.613, 6.042], [-3.834, 5.77, 6.22], [-3.873, 9.592, 6.111], [0.05, 1.955, 6.136], [-1.906, 4.713, 7.407], [-1.957, 2.267, 7.327], [-5.831, 6.485, 7.506], [-1.912, 9.45, 7.37], [1.946, 5.089, 7.393], [-1.88, 0.869, 9.291], [-1.79, 7.124, 7.976], [-4.012, 5.271, 8.68], [-2.794, 3.179, 9.548], [-1.195, 5.028, 9.678], [-5.389, 3.282, 9.151], [2.355, 6.105, 9.485], [0.988, 1.526, 9.532], [-0.1, 7.408, 9.645], [0.836, 3.771, 10.24], [-2.437, 8.584, 9.793], [-4.278, 1.815, 10.975], [-3.406, 10.598, 10.728], [-1.141, 2.835, 11.35], [-4.452, 7.79, 10.957], [0.782, 5.892, 11.31], [-1.998, 0.463, 11.768], [-5.655, 5.591, 11.705], [-3.45, 4.657, 11.529], [-1.916, 6.918, 11.395], [-5.375, 3.445, 12.774], [0.127, 0.918, 12.725], [1.236, 3.755, 12.725], [-0.168, 7.629, 12.972], [-1.182, 5.08, 12.853], [-2.59, 8.842, 12.824], [-2.731, 2.368, 13.16], [2.784, 6.152, 12.835], [-3.642, 6.505, 13.139], [-5.71, 5.645, 14.285], [-3.215, 4.359, 14.381], [-1.904, 6.902, 14.646], [-1.887, 0.461, 14.423], [-4.512, 1.8, 14.607], [-0.645, 2.988, 14.292], [-4.514, 8.18, 14.552], [0.717, 5.629, 14.465], [-7.084, 3.04, 14.617], [-2.619, 8.834, 16.192], [0.12, 7.505, 16.174], [2.517, 6.28, 16.222], [-3.923, 6.233, 16.128], [-1.196, 4.865, 16.07], [1.212, 3.649, 16.109], [-5.15, 3.81, 16.086], [-2.452, 2.416, 16.094], [0.017, 1.214, 16.109], [-1.924, 6.861, 17.647], [0.62, 5.57, 17.821], [-4.489, 8.155, 17.771], [-3.2, 4.326, 17.652], [-0.644, 3.06, 17.837], [-5.761, 5.617, 17.761], [-4.467, 1.818, 17.642], [-1.892, 0.545, 17.814], [-7.021, 3.089, 17.732], [-2.464, 8.824, 19.327], [-0.09, 7.601, 19.278], [2.628, 6.268, 19.314], [-3.801, 6.202, 19.356], [-1.442, 5.01, 19.368], [1.355, 3.619, 19.386], [-5.085, 3.68, 19.373], [-2.67, 2.484, 19.37], [0.083, 1.12, 19.372]]}, "structure_relaxed_in_r2scan": {"lattice_angstrom": [[3.846, 7.693, 0.0], [-7.693, 3.846, 0.0], [-4.206, -2.287, 36.509]], "species": ["Pd", "Pd", "Pd", "Pd", "Pd", "Pd", "Pd", "Pd", "Pd", "Si", "Si", "Si", "Cu", "Cu", "Cu", "Cu", "Cu", "Cu", "Si", "Pd", "Cu", "Pd", "Cu", "Pd", "Cu", "Pd", "Si", "Pd", "Pd", "Si", "Pd", "Si", "Pd", "Si", "Pd", "Pd", "Si", "Si", "Si", "Pd", "Si", "Si", "Si", "Si", "Si", "Si", "Si", "Si", "Si", "Si", "Si", "Si", "Si", "Si", "Si", "Si", "Si", "Si", "Si", "Si", "Si", "Si", "Si", "Si", "Si", "Si", "Si", "Si", "Si", "Si", "Si", "Si", "Si", "Si", "Si", "Si", "Si", "Si", "Si", "Si", "Si", "Si", "Si", "Si", "Si", "Si", "Si", "Si", "Si", "Si", "Si", "Si", "Si", "Si", "Si", "Si", "Si", "Si", "Si", "Si", "Si", "Si", "Si", "Pd", "Pd", "Pd", "Si", "Pd", "Si", "Si", "Pd", "Si", "Si", "Si", "Pd", "Pd", "Pd", "Pd", "Pd", "Cu", "Si", "Pd", "Cu", "Cu", "Cu", "Cu", "Cu", "Cu", "Cu", "Si", "Cu", "Si", "Pd", "Pd", "Pd", "Pd", "Pd", "Pd", "Pd", "Pd", "Pd", "Cu", "Cu", "Cu", "Cu", "Cu", "Cu", "Cu", "Cu", "Cu", "Pd", "Pd", "Pd", "Pd", "Pd", "Pd", "Pd", "Pd", "Pd", "Cu", "Cu", "Cu", "Cu", "Cu", "Cu", "Cu", "Cu", "Cu"], "cartesian_positions_angstrom": [[-6.729, 4.066, -15.714], [-4.107, 9.181, -15.648], [0.921, 6.624, -15.456], [-2.821, 5.406, -15.524], [-4.048, 2.755, -15.572], [-5.446, 6.624, -15.617], [-0.254, 4.015, -15.462], [-1.55, 7.905, -15.34], [-1.497, 1.507, -15.433], [-4.858, 4.653, -14.418], [-3.587, 7.353, -14.275], [0.42, 8.59, -14.211], [2.974, 7.06, -13.999], [1.676, 4.723, -13.911], [-2.226, 3.614, -13.91], [-2.127, 10.131, -13.809], [-0.877, 5.734, -13.622], [-7.04, 4.736, -13.133], [-0.043, 3.254, -13.029], [-5.268, 6.362, -12.697], [1.052, 6.779, -12.646], [-1.914, 1.547, -12.454], [-4.088, 3.649, -12.451], [-3.874, 8.87, -12.376], [-2.744, 6.348, -12.207], [-0.895, 8.481, -12.136], [3.176, 7.288, -11.577], [-1.656, 4.07, -11.281], [1.121, 4.616, -11.255], [-0.687, 6.28, -10.973], [-6.101, 3.109, -10.957], [-4.485, 7.22, -10.601], [0.164, 1.799, -10.562], [-3.671, 2.344, -10.459], [1.171, 7.661, -10.163], [-4.047, 4.997, -10.16], [-3.711, 9.255, -9.819], [-2.055, 5.717, -9.019], [-1.709, 2.023, -9.015], [-0.018, 4.052, -8.829], [-5.894, 5.766, -8.826], [1.935, 5.733, -8.811], [-1.626, 9.676, -8.78], [1.902, 7.763, -7.563], [-1.875, 7.642, -7.591], [-2.014, 3.825, -7.486], [-5.778, 3.869, -7.433], [-5.739, 7.629, -7.372], [0.006, 7.682, -6.155], [-3.88, 3.858, -6.083], [-3.762, 7.705, -6.13], [-7.728, 3.844, -6.136], [-0.036, 3.846, -6.098], [0.0, 9.616, -4.76], [-3.846, 5.77, -4.76], [-3.846, 9.616, -4.76], [0.0, 1.923, -4.76], [0.0, 5.77, -4.76], [1.923, 5.77, -3.4], [-1.923, 1.923, -3.4], [-1.923, 5.77, -3.4], [-1.923, 9.616, -3.4], [-5.77, 5.77, -3.4], [1.923, 7.693, -2.04], [-1.923, 3.846, -2.04], [-1.923, 7.693, -2.04], [-5.77, 3.846, -2.04], [-5.77, 7.693, -2.04], [-3.846, 7.693, -0.68], [-7.693, 3.846, -0.68], [0.0, 3.846, -0.68], [0.0, 7.693, -0.68], [-3.846, 3.846, -0.68], [-3.846, 9.616, 0.68], [0.0, 1.923, 0.68], [0.0, 5.77, 0.68], [0.0, 9.616, 0.68], [-3.846, 5.77, 0.68], [-1.923, 5.77, 2.04], [-1.923, 9.616, 2.04], [-5.77, 5.77, 2.04], [1.923, 5.77, 2.04], [-1.923, 1.923, 2.04], [-1.923, 7.693, 3.4], [-5.77, 3.846, 3.4], [-5.77, 7.693, 3.4], [1.923, 7.693, 3.4], [-1.923, 3.846, 3.4], [0.0, 3.846, 4.76], [0.0, 7.693, 4.76], [-3.846, 3.846, 4.76], [-3.846, 7.693, 4.76], [-3.846, 11.539, 4.76], [0.006, 5.745, 6.201], [-0.018, 9.613, 6.038], [-3.853, 5.766, 6.211], [-3.863, 9.599, 6.107], [0.056, 1.955, 6.138], [-1.907, 4.759, 7.382], [-1.96, 2.321, 7.284], [-5.827, 6.5, 7.52], [-1.91, 9.458, 7.389], [1.956, 5.099, 7.39], [-1.913, 0.909, 9.249], [-1.834, 7.154, 8.041], [-4.006, 5.252, 8.685], [-2.796, 3.205, 9.52], [-1.172, 5.039, 9.688], [-5.422, 3.291, 9.172], [2.311, 6.175, 9.451], [0.963, 1.536, 9.534], [-0.118, 7.442, 9.692], [0.846, 3.772, 10.238], [-2.448, 8.628, 9.848], [-4.256, 1.859, 11.003], [-3.477, 10.614, 10.729], [-1.143, 2.839, 11.335], [-4.464, 7.799, 11.021], [0.814, 5.88, 11.314], [-1.988, 0.475, 11.743], [-5.658, 5.607, 11.694], [-3.445, 4.664, 11.542], [-1.931, 6.924, 11.406], [-5.385, 3.484, 12.81], [0.121, 0.932, 12.758], [1.231, 3.757, 12.755], [-0.155, 7.618, 12.952], [-1.172, 5.073, 12.837], [-2.579, 8.87, 12.812], [-2.714, 2.361, 13.17], [2.776, 6.184, 12.87], [-3.667, 6.502, 13.155], [-5.712, 5.654, 14.301], [-3.207, 4.357, 14.375], [-1.897, 6.898, 14.616], [-1.897, 0.456, 14.408], [-4.524, 1.798, 14.58], [-0.653, 3.002, 14.307], [-4.501, 8.195, 14.544], [0.688, 5.632, 14.467], [-7.082, 3.036, 14.642], [-2.602, 8.814, 16.177], [0.105, 7.518, 16.155], [2.502, 6.271, 16.206], [-3.912, 6.242, 16.12], [-1.203, 4.871, 16.073], [1.221, 3.661, 16.107], [-5.136, 3.806, 16.079], [-2.459, 2.411, 16.093], [0.014, 1.222, 16.106], [-1.92, 6.862, 17.631], [0.619, 5.58, 17.811], [-4.483, 8.16, 17.746], [-3.198, 4.333, 17.633], [-0.642, 3.066, 17.821], [-5.752, 5.62, 17.744], [-4.472, 1.816, 17.616], [-1.897, 0.532, 17.78], [-7.024, 3.082, 17.691], [-2.476, 8.825, 19.291], [-0.079, 7.608, 19.248], [2.626, 6.261, 19.272], [-3.797, 6.214, 19.319], [-1.425, 5.011, 19.337], [1.355, 3.63, 19.351], [-5.087, 3.677, 19.328], [-2.659, 2.473, 19.322], [0.07, 1.118, 19.316]]}}, {"contact_face": "(100)", "contact_strains_percent": [6.6, -6.3], "area_angstrom2": 88.8, "formula": "Cu39Pd53Si102", "electron_barrier_eV": 0.58, "hole_barrier_eV": 0.54, "interface_energy_J_per_m2": -1.17, "depth_of_the_deepest_atom_whose_bonding_differs_from_the_bulks_angstrom": 5.4, "k_mesh": [4, 4, 1], "largest_force_eV_per_angstrom": 0.087, "relaxation_settled": true, "thickest_mixed_layer_angstrom": 5.3, "contact_atoms": 92, "contact_atoms_over_3.6_angstrom_from_the_semiconductors": 19, "structure_from_the_learned_potential": {"lattice_angstrom": [[3.846, 7.693, 0.0], [-7.693, 7.693, 0.0], [4.74, -0.838, 35.526]], "species": ["Pd", "Pd", "Pd", "Pd", "Pd", "Pd", "Pd", "Pd", "Pd", "Pd", "Si", "Si", "Si", "Cu", "Si", "Cu", "Cu", "Cu", "Cu", "Cu", "Si", "Pd", "Pd", "Pd", "Pd", "Cu", "Cu", "Si", "Si", "Si", "Pd", "Pd", "Pd", "Pd", "Cu", "Si", "Pd", "Pd", "Pd", "Si", "Si", "Si", "Si", "Si", "Si", "Si", "Si", "Si", "Si", "Si", "Si", "Si", "Si", "Si", "Si", "Si", "Si", "Si", "Si", "Si", "Si", "Si", "Si", "Si", "Si", "Si", "Si", "Si", "Si", "Si", "Si", "Si", "Si", "Si", "Si", "Si", "Si", "Si", "Si", "Si", "Si", "Si", "Si", "Si", "Si", "Si", "Si", "Si", "Si", "Si", "Si", "Si", "Si", "Si", "Si", "Si", "Si", "Si", "Si", "Si", "Si", "Si", "Si", "Si", "Si", "Si", "Si", "Si", "Si", "Si", "Si", "Si", "Si", "Si", "Si", "Si", "Si", "Si", "Si", "Si", "Si", "Pd", "Si", "Pd", "Pd", "Pd", "Pd", "Pd", "Si", "Pd", "Pd", "Si", "Pd", "Si", "Cu", "Si", "Cu", "Pd", "Si", "Cu", "Pd", "Cu", "Pd", "Cu", "Cu", "Si", "Cu", "Cu", "Cu", "Cu", "Si", "Si", "Pd", "Si", "Si", "Pd", "Pd", "Pd", "Pd", "Pd", "Pd", "Pd", "Pd", "Pd", "Cu", "Cu", "Cu", "Cu", "Cu", "Cu", "Cu", "Cu", "Cu", "Cu", "Pd", "Pd", "Pd", "Pd", "Pd", "Pd", "Pd", "Pd", "Pd", "Pd", "Cu", "Cu", "Cu", "Cu", "Cu", "Cu", "Cu", "Cu", "Cu", "Cu"], "cartesian_positions_angstrom": [[0.229, 9.075, -14.825], [-4.496, 4.795, -14.773], [-0.917, 2.07, -14.809], [-3.193, 11.5, -14.755], [-5.204, 7.847, -14.656], [-1.802, 5.131, -14.433], [-5.885, 10.783, -14.753], [-4.056, 14.742, -14.353], [-2.554, 8.725, -14.584], [0.994, 5.817, -14.218], [-3.434, 6.704, -13.588], [-0.136, 3.756, -13.403], [-1.201, 10.552, -13.552], [-0.868, 7.304, -13.341], [-4.69, 12.603, -13.333], [-2.538, 2.857, -13.055], [-6.709, 9.132, -13.005], [1.673, 8.047, -12.9], [-2.432, 13.243, -12.891], [-4.282, 9.866, -12.949], [-3.795, 15.003, -11.967], [-3.895, 4.754, -12.112], [-4.866, 7.493, -11.822], [1.616, 3.825, -11.752], [-2.062, 9.346, -11.695], [-0.78, 1.982, -11.41], [-2.263, 6.706, -11.38], [-0.132, 7.918, -11.279], [-1.653, 4.176, -11.285], [-4.012, 10.555, -10.703], [-4.012, 13.02, -10.51], [0.389, 10.098, -10.449], [-0.078, 5.71, -10.387], [1.962, 7.59, -10.228], [-1.817, 11.644, -10.393], [-4.088, 5.911, -10.028], [-6.884, 8.037, -9.792], [-3.59, 8.456, -9.519], [0.123, 3.222, -9.326], [-1.543, 9.662, -8.99], [-5.516, 9.722, -8.843], [1.864, 5.571, -8.936], [-1.961, 5.829, -8.895], [-2.26, 13.469, -8.833], [2.055, 9.6, -8.833], [-5.798, 7.71, -7.472], [-1.922, 11.52, -7.526], [-1.885, 7.748, -7.551], [1.926, 7.617, -7.533], [-1.903, 3.881, -7.507], [-5.75, 11.524, -7.386], [3.821, 7.694, -6.117], [-0.014, 3.848, -6.092], [0.016, 7.696, -6.141], [-0.004, 11.548, -6.144], [-3.82, 7.697, -6.152], [-3.796, 11.524, -6.102], [0.0, 1.923, -4.76], [0.0, 5.77, -4.76], [0.0, 9.616, -4.76], [-3.846, 5.77, -4.76], [-3.846, 9.616, -4.76], [-3.846, 13.462, -4.76], [-1.923, 13.462, -3.4], [-5.77, 9.616, -3.4], [1.923, 5.77, -3.4], [1.923, 9.616, -3.4], [-1.923, 5.77, -3.4], [-1.923, 9.616, -3.4], [-5.77, 7.693, -2.04], [-5.77, 11.539, -2.04], [1.923, 7.693, -2.04], [-1.923, 3.846, -2.04], [-1.923, 7.693, -2.04], [-1.923, 11.539, -2.04], [0.0, 11.539, -0.68], [-3.846, 7.693, -0.68], [-3.846, 11.539, -0.68], [3.846, 7.693, -0.68], [0.0, 3.846, -0.68], [0.0, 7.693, -0.68], [-3.846, 5.77, 0.68], [-3.846, 9.616, 0.68], [-3.846, 13.462, 0.68], [0.0, 1.923, 0.68], [0.0, 5.77, 0.68], [0.0, 9.616, 0.68], [1.923, 9.616, 2.04], [-1.923, 5.77, 2.04], [-1.923, 9.616, 2.04], [-1.923, 13.462, 2.04], [-5.77, 9.616, 2.04], [1.923, 5.77, 2.04], [-1.923, 3.846, 3.4], [-1.923, 7.693, 3.4], [-1.923, 11.539, 3.4], [-5.77, 7.693, 3.4], [-5.77, 11.539, 3.4], [1.923, 7.693, 3.4], [3.846, 7.693, 4.76], [0.0, 3.846, 4.76], [0.0, 7.693, 4.76], [0.0, 11.539, 4.76], [-3.846, 7.693, 4.76], [-3.846, 11.539, 4.76], [-0.076, 1.938, 6.067], [-0.008, 5.788, 6.145], [0.008, 9.606, 6.171], [-3.752, 5.758, 6.153], [-3.919, 9.624, 6.09], [-3.852, 13.436, 6.127], [-5.868, 9.641, 7.384], [-1.887, 13.426, 7.41], [1.924, 5.759, 7.505], [-2.016, 9.572, 7.447], [-1.864, 1.958, 7.593], [-1.851, 5.657, 7.645], [-6.515, 7.706, 8.642], [2.638, 7.695, 8.785], [1.117, 3.822, 8.812], [-2.165, 7.7, 8.901], [-0.137, 9.882, 8.977], [-2.057, 11.491, 8.9], [-1.332, 3.766, 9.088], [-4.225, 12.249, 9.553], [-5.109, 6.0, 9.75], [-5.355, 9.65, 9.735], [1.177, 6.004, 9.91], [-3.434, 4.335, 10.032], [1.59, 8.717, 10.7], [-1.567, 6.047, 10.734], [-0.793, 8.325, 10.962], [-3.449, 8.11, 10.917], [-3.516, 10.604, 11.06], [0.172, 2.002, 11.151], [-5.961, 7.724, 11.233], [3.33, 7.014, 11.391], [-1.13, 10.753, 11.503], [0.074, 4.384, 11.468], [-2.652, 13.017, 11.88], [-2.199, 3.459, 11.936], [-3.874, 5.669, 12.121], [-5.293, 12.264, 12.186], [0.685, 6.749, 12.345], [-5.203, 9.582, 12.547], [-1.158, 1.316, 12.971], [0.256, 9.027, 13.043], [-2.076, 7.922, 13.087], [-3.062, 10.945, 13.306], [-1.262, 5.29, 13.332], [-4.69, 7.44, 13.51], [-4.01, 13.882, 13.657], [0.412, 3.058, 13.682], [-0.146, 11.599, 13.709], [0.912, 5.343, 14.21], [-1.938, 13.067, 14.507], [-6.693, 8.221, 14.631], [2.162, 7.627, 14.783], [-3.145, 6.106, 14.756], [-2.197, 2.82, 14.752], [-3.979, 9.151, 14.91], [-4.812, 11.946, 14.898], [-0.466, 7.127, 14.919], [-1.282, 9.852, 14.85], [0.562, 8.88, 16.517], [-1.122, 4.815, 16.01], [-4.104, 4.086, 16.2], [-2.214, 8.066, 16.481], [-4.911, 7.183, 16.325], [-3.733, 14.003, 16.261], [-2.926, 11.079, 16.33], [-5.883, 10.168, 16.412], [-0.558, 1.847, 16.464], [1.334, 5.678, 16.428], [-1.238, 10.052, 17.917], [-3.067, 5.944, 17.592], [-1.986, 12.919, 17.776], [-3.983, 9.167, 17.861], [-6.574, 8.13, 17.907], [2.347, 7.55, 17.857], [-4.7, 12.12, 17.836], [0.277, 3.926, 17.949], [-2.342, 3.181, 17.827], [-0.405, 6.794, 17.805], [0.552, 8.787, 19.168], [-1.55, 5.129, 19.406], [-4.072, 4.344, 19.401], [-2.187, 7.889, 19.17], [-4.766, 6.938, 19.296], [-3.695, 13.877, 19.488], [-3.014, 11.103, 19.399], [-5.724, 10.259, 19.329], [-0.57, 1.862, 19.196], [1.415, 5.802, 19.4]]}, "structure_relaxed_in_r2scan": {"lattice_angstrom": [[3.846, 7.693, 0.0], [-7.693, 7.693, 0.0], [4.736, -0.845, 35.534]], "species": ["Pd", "Pd", "Pd", "Pd", "Pd", "Pd", "Pd", "Pd", "Pd", "Pd", "Si", "Si", "Si", "Cu", "Si", "Cu", "Cu", "Cu", "Cu", "Cu", "Si", "Pd", "Pd", "Pd", "Pd", "Cu", "Cu", "Si", "Si", "Si", "Pd", "Pd", "Pd", "Pd", "Cu", "Si", "Pd", "Pd", "Pd", "Si", "Si", "Si", "Si", "Si", "Si", "Si", "Si", "Si", "Si", "Si", "Si", "Si", "Si", "Si", "Si", "Si", "Si", "Si", "Si", "Si", "Si", "Si", "Si", "Si", "Si", "Si", "Si", "Si", "Si", "Si", "Si", "Si", "Si", "Si", "Si", "Si", "Si", "Si", "Si", "Si", "Si", "Si", "Si", "Si", "Si", "Si", "Si", "Si", "Si", "Si", "Si", "Si", "Si", "Si", "Si", "Si", "Si", "Si", "Si", "Si", "Si", "Si", "Si", "Si", "Si", "Si", "Si", "Si", "Si", "Si", "Si", "Si", "Si", "Si", "Si", "Si", "Si", "Si", "Si", "Si", "Si", "Pd", "Si", "Pd", "Pd", "Pd", "Pd", "Pd", "Si", "Pd", "Pd", "Si", "Pd", "Si", "Cu", "Si", "Cu", "Pd", "Si", "Cu", "Pd", "Cu", "Pd", "Cu", "Cu", "Si", "Cu", "Cu", "Cu", "Cu", "Si", "Si", "Pd", "Si", "Si", "Pd", "Pd", "Pd", "Pd", "Pd", "Pd", "Pd", "Pd", "Pd", "Cu", "Cu", "Cu", "Cu", "Cu", "Cu", "Cu", "Cu", "Cu", "Cu", "Pd", "Pd", "Pd", "Pd", "Pd", "Pd", "Pd", "Pd", "Pd", "Pd", "Cu", "Cu", "Cu", "Cu", "Cu", "Cu", "Cu", "Cu", "Cu", "Cu"], "cartesian_positions_angstrom": [[0.214, 9.084, -14.828], [-4.495, 4.802, -14.794], [-0.925, 2.069, -14.777], [-3.193, 11.506, -14.751], [-5.193, 7.829, -14.699], [-1.789, 5.127, -14.439], [-5.896, 10.807, -14.741], [-4.042, 14.704, -14.392], [-2.538, 8.71, -14.604], [1.0, 5.831, -14.307], [-3.421, 6.698, -13.623], [-0.126, 3.77, -13.395], [-1.212, 10.577, -13.576], [-0.843, 7.287, -13.336], [-4.71, 12.611, -13.316], [-2.565, 2.82, -13.032], [-6.684, 9.092, -13.028], [1.696, 8.012, -12.919], [-2.413, 13.24, -12.897], [-4.281, 9.864, -12.958], [-3.782, 14.974, -11.983], [-3.863, 4.757, -12.112], [-4.797, 7.481, -11.868], [1.601, 3.802, -11.739], [-2.045, 9.376, -11.716], [-0.772, 1.949, -11.45], [-2.254, 6.736, -11.382], [-0.108, 7.953, -11.29], [-1.604, 4.185, -11.336], [-4.03, 10.561, -10.677], [-4.019, 13.032, -10.509], [0.401, 10.12, -10.411], [-0.097, 5.735, -10.354], [1.973, 7.611, -10.219], [-1.819, 11.644, -10.433], [-4.077, 5.924, -10.017], [-6.818, 8.007, -9.833], [-3.582, 8.47, -9.54], [0.096, 3.193, -9.384], [-1.544, 9.681, -8.983], [-5.529, 9.734, -8.844], [1.885, 5.6, -8.908], [-1.978, 5.822, -8.853], [-2.261, 13.432, -8.832], [2.062, 9.588, -8.792], [-5.821, 7.718, -7.492], [-1.935, 11.516, -7.497], [-1.887, 7.764, -7.548], [1.941, 7.615, -7.504], [-1.909, 3.878, -7.485], [-5.776, 11.534, -7.392], [3.831, 7.694, -6.105], [-0.018, 3.854, -6.08], [0.012, 7.693, -6.14], [-0.011, 11.542, -6.128], [-3.832, 7.695, -6.167], [-3.818, 11.524, -6.096], [0.0, 1.923, -4.76], [0.0, 5.77, -4.76], [0.0, 9.616, -4.76], [-3.846, 5.77, -4.76], [-3.846, 9.616, -4.76], [-3.846, 13.462, -4.76], [-1.923, 13.462, -3.4], [-5.77, 9.616, -3.4], [1.923, 5.77, -3.4], [1.923, 9.616, -3.4], [-1.923, 5.77, -3.4], [-1.923, 9.616, -3.4], [-5.77, 7.693, -2.04], [-5.77, 11.539, -2.04], [1.923, 7.693, -2.04], [-1.923, 3.846, -2.04], [-1.923, 7.693, -2.04], [-1.923, 11.539, -2.04], [0.0, 11.539, -0.68], [-3.846, 7.693, -0.68], [-3.846, 11.539, -0.68], [3.846, 7.693, -0.68], [0.0, 3.846, -0.68], [0.0, 7.693, -0.68], [-3.846, 5.77, 0.68], [-3.846, 9.616, 0.68], [-3.846, 13.462, 0.68], [0.0, 1.923, 0.68], [0.0, 5.77, 0.68], [0.0, 9.616, 0.68], [1.923, 9.616, 2.04], [-1.923, 5.77, 2.04], [-1.923, 9.616, 2.04], [-1.923, 13.462, 2.04], [-5.77, 9.616, 2.04], [1.923, 5.77, 2.04], [-1.923, 3.846, 3.4], [-1.923, 7.693, 3.4], [-1.923, 11.539, 3.4], [-5.77, 7.693, 3.4], [-5.77, 11.539, 3.4], [1.923, 7.693, 3.4], [3.846, 7.693, 4.76], [0.0, 3.846, 4.76], [0.0, 7.693, 4.76], [0.0, 11.539, 4.76], [-3.846, 7.693, 4.76], [-3.846, 11.539, 4.76], [-0.068, 1.941, 6.066], [0.002, 5.788, 6.14], [0.012, 9.607, 6.152], [-3.744, 5.768, 6.14], [-3.906, 9.623, 6.084], [-3.866, 13.433, 6.14], [-5.844, 9.654, 7.39], [-1.871, 13.433, 7.384], [1.917, 5.789, 7.521], [-2.006, 9.566, 7.422], [-1.861, 1.967, 7.55], [-1.849, 5.666, 7.613], [-6.508, 7.708, 8.59], [2.642, 7.739, 8.777], [1.088, 3.842, 8.814], [-2.101, 7.703, 8.898], [-0.122, 9.888, 8.953], [-2.087, 11.476, 8.862], [-1.366, 3.779, 9.059], [-4.216, 12.216, 9.608], [-5.227, 5.969, 9.76], [-5.418, 9.65, 9.756], [1.227, 6.011, 9.917], [-3.454, 4.37, 10.033], [1.611, 8.724, 10.729], [-1.554, 6.047, 10.745], [-0.772, 8.324, 10.926], [-3.471, 8.077, 10.861], [-3.5, 10.56, 11.069], [0.183, 1.99, 11.261], [-5.976, 7.711, 11.272], [3.313, 7.003, 11.44], [-1.125, 10.761, 11.467], [0.097, 4.378, 11.417], [-2.653, 13.005, 11.909], [-2.167, 3.476, 11.931], [-3.887, 5.669, 12.112], [-5.31, 12.234, 12.221], [0.683, 6.773, 12.366], [-5.175, 9.582, 12.549], [-1.194, 1.389, 13.026], [0.224, 9.068, 13.037], [-2.088, 7.935, 13.076], [-3.059, 10.945, 13.317], [-1.233, 5.313, 13.319], [-4.681, 7.434, 13.51], [-4.02, 13.836, 13.673], [0.428, 3.076, 13.779], [-0.211, 11.579, 13.683], [0.909, 5.358, 14.221], [-1.972, 13.037, 14.572], [-6.698, 8.178, 14.602], [2.153, 7.62, 14.758], [-3.161, 6.071, 14.726], [-2.225, 2.871, 14.771], [-3.981, 9.148, 14.911], [-4.818, 11.942, 14.942], [-0.482, 7.13, 14.931], [-1.277, 9.86, 14.898], [0.572, 8.862, 16.492], [-1.169, 4.868, 16.061], [-4.122, 4.1, 16.239], [-2.244, 8.04, 16.458], [-4.912, 7.185, 16.315], [-3.756, 14.016, 16.284], [-2.932, 11.06, 16.353], [-5.887, 10.131, 16.397], [-0.559, 1.83, 16.427], [1.315, 5.713, 16.444], [-1.237, 10.019, 17.906], [-3.097, 5.962, 17.626], [-2.008, 12.931, 17.796], [-3.997, 9.15, 17.858], [-6.583, 8.125, 17.901], [2.333, 7.567, 17.868], [-4.709, 12.109, 17.832], [0.29, 3.898, 17.907], [-2.339, 3.155, 17.792], [-0.421, 6.824, 17.84], [0.552, 8.812, 19.208], [-1.546, 5.091, 19.377], [-4.065, 4.306, 19.372], [-2.209, 7.906, 19.2], [-4.786, 6.953, 19.322], [-3.725, 13.881, 19.499], [-3.022, 11.067, 19.38], [-5.726, 10.242, 19.345], [-0.571, 1.873, 19.199], [1.415, 5.782, 19.376]]}}, {"contact_face": "(210)", "contact_strains_percent": [5.4, -5.7], "area_angstrom2": 59.2, "formula": "Cu27Pd32Si72", "electron_barrier_eV": 0.54, "hole_barrier_eV": 0.58, "interface_energy_J_per_m2": -1.16, "depth_of_the_deepest_atom_whose_bonding_differs_from_the_bulks_angstrom": 4.1, "k_mesh": [4, 4, 1], "largest_force_eV_per_angstrom": 0.078, "relaxation_settled": true, "thickest_mixed_layer_angstrom": 4.7, "contact_atoms": 59, "contact_atoms_over_3.6_angstrom_from_the_semiconductors": 10, "structure_from_the_learned_potential": {"lattice_angstrom": [[-7.693, 0.0, 0.0], [-3.846, -7.693, 0.0], [0.019, -0.66, 36.031]], "species": ["Pd", "Pd", "Pd", "Si", "Si", "Cu", "Cu", "Cu", "Si", "Si", "Cu", "Cu", "Pd", "Pd", "Pd", "Cu", "Si", "Cu", "Pd", "Pd", "Si", "Pd", "Si", "Si", "Pd", "Si", "Si", "Si", "Si", "Si", "Si", "Si", "Si", "Si", "Si", "Si", "Si", "Si", "Si", "Si", "Si", "Si", "Si", "Si", "Si", "Si", "Si", "Si", "Si", "Si", "Si", "Si", "Si", "Si", "Si", "Si", "Si", "Si", "Si", "Si", "Si", "Si", "Si", "Si", "Si", "Si", "Si", "Si", "Si", "Si", "Si", "Si", "Si", "Si", "Si", "Si", "Si", "Si", "Si", "Si", "Si", "Pd", "Si", "Si", "Pd", "Cu", "Pd", "Pd", "Si", "Pd", "Pd", "Cu", "Cu", "Si", "Si", "Pd", "Cu", "Cu", "Si", "Si", "Si", "Pd", "Pd", "Pd", "Cu", "Cu", "Cu", "Pd", "Pd", "Pd", "Cu", "Cu", "Cu", "Pd", "Pd", "Pd", "Cu", "Cu", "Cu", "Pd", "Pd", "Pd", "Cu", "Cu", "Cu", "Pd", "Pd", "Pd", "Cu", "Cu", "Cu"], "cartesian_positions_angstrom": [[-9.153, -5.567, -15.044], [-2.737, -3.059, -14.984], [-3.997, -0.391, -14.765], [-5.001, -2.516, -14.471], [-10.313, -7.437, -14.285], [-4.172, -5.431, -14.072], [-6.315, -4.309, -13.657], [-7.328, -1.981, -13.57], [-6.039, -7.007, -13.472], [-8.899, -3.887, -13.362], [-1.996, -1.659, -12.854], [-4.062, -7.494, -12.434], [-7.915, -6.009, -12.508], [-5.4, -0.768, -12.198], [-4.022, -3.241, -12.353], [-10.386, -5.5, -12.071], [-6.355, -3.024, -11.596], [-5.373, -5.341, -11.53], [-8.648, -3.718, -10.999], [-2.518, -0.084, -10.885], [-4.002, -1.846, -10.34], [-7.583, -1.323, -10.347], [-3.75, -6.61, -10.189], [-7.7, -5.832, -10.173], [-3.491, -4.193, -9.706], [-1.825, -1.918, -9.061], [-5.824, -1.857, -8.847], [-5.697, -5.764, -8.898], [-9.569, -5.863, -8.778], [-1.956, -3.821, -7.548], [-5.771, -3.818, -7.522], [-1.907, -0.034, -7.528], [-5.745, -0.035, -7.384], [-7.708, -0.005, -6.108], [-3.798, -0.005, -6.102], [-7.704, -3.847, -6.15], [-3.854, -3.833, -6.133], [-3.846, -5.77, -4.76], [-7.693, -5.77, -4.76], [-7.693, -1.923, -4.76], [-3.846, -1.923, -4.76], [-5.77, -1.923, -3.4], [-1.923, -1.923, -3.4], [-5.77, -5.77, -3.4], [-9.616, -5.77, -3.4], [-5.77, 0.0, -2.04], [-1.923, 0.0, -2.04], [-5.77, -3.846, -2.04], [-9.616, -3.846, -2.04], [-3.846, -3.846, -0.68], [-7.693, -3.846, -0.68], [0.0, 0.0, -0.68], [-3.846, 0.0, -0.68], [-3.846, -1.923, 0.68], [-7.693, -1.923, 0.68], [-3.846, -5.77, 0.68], [-7.693, -5.77, 0.68], [-9.616, -5.77, 2.04], [-5.77, -5.77, 2.04], [-5.77, -1.923, 2.04], [-1.923, -1.923, 2.04], [-9.616, -3.846, 3.4], [-5.77, -3.846, 3.4], [-5.77, 0.0, 3.4], [-1.923, 0.0, 3.4], [-3.846, 0.0, 4.76], [0.0, 0.0, 4.76], [-3.846, -3.846, 4.76], [-7.693, -3.846, 4.76], [-7.703, -5.775, 6.144], [-3.862, -5.752, 6.127], [-3.826, -1.923, 6.09], [-7.69, -1.94, 6.137], [-1.947, -1.926, 7.485], [-5.72, -2.015, 7.438], [-5.775, -5.732, 7.491], [-9.64, -5.77, 7.51], [-1.943, -3.862, 8.941], [-5.708, -3.868, 8.92], [-5.594, -7.63, 8.829], [-5.935, -0.092, 8.745], [-2.576, -1.84, 10.074], [-7.587, -3.146, 10.158], [-7.675, -7.427, 10.116], [-9.592, -5.917, 10.305], [-5.227, -1.79, 10.275], [-7.658, -0.574, 10.352], [-3.948, -4.108, 10.543], [-4.881, -6.213, 11.088], [-7.175, -5.663, 11.799], [-9.074, -3.588, 11.977], [-9.159, -7.705, 12.288], [-2.398, -0.417, 12.129], [-4.072, -2.345, 12.39], [-2.748, -5.504, 12.62], [-6.641, -2.335, 12.448], [-5.062, -4.604, 12.956], [-3.998, -7.495, 12.979], [-7.426, -4.107, 13.839], [-1.187, -1.788, 13.785], [-6.363, -6.574, 13.967], [-3.697, -0.954, 14.325], [-8.8, -6.008, 14.358], [-2.738, -3.561, 14.324], [-3.858, -5.779, 14.829], [-5.276, -2.991, 14.759], [-6.327, -0.603, 14.722], [-6.379, -5.109, 15.795], [-7.718, -2.626, 15.692], [-1.232, -0.124, 15.602], [-9.088, -4.567, 16.559], [-2.571, -2.095, 16.552], [-7.615, -7.238, 16.519], [-3.992, -4.149, 16.879], [-5.167, -1.596, 16.861], [-10.266, -6.774, 16.839], [-6.454, -3.51, 17.845], [-7.642, -1.089, 17.742], [-5.06, -6.268, 17.702], [-8.96, -3.024, 18.639], [-2.471, -0.541, 18.581], [-7.642, -5.627, 18.462], [-3.914, -2.566, 18.95], [-5.087, -0.068, 18.891], [-2.606, -5.166, 18.842], [-6.401, -2.022, 19.958], [-3.805, -7.241, 19.736], [-5.119, -4.684, 19.756], [-1.286, -1.482, 20.829], [-6.453, -6.655, 20.534], [-7.697, -4.137, 20.534]]}, "structure_relaxed_in_r2scan": {"lattice_angstrom": [[-7.693, 0.0, 0.0], [-3.846, -7.693, 0.0], [0.057, -0.683, 36.073]], "species": ["Pd", "Pd", "Pd", "Si", "Si", "Cu", "Cu", "Cu", "Si", "Si", "Cu", "Cu", "Pd", "Pd", "Pd", "Cu", "Si", "Cu", "Pd", "Pd", "Si", "Pd", "Si", "Si", "Pd", "Si", "Si", "Si", "Si", "Si", "Si", "Si", "Si", "Si", "Si", "Si", "Si", "Si", "Si", "Si", "Si", "Si", "Si", "Si", "Si", "Si", "Si", "Si", "Si", "Si", "Si", "Si", "Si", "Si", "Si", "Si", "Si", "Si", "Si", "Si", "Si", "Si", "Si", "Si", "Si", "Si", "Si", "Si", "Si", "Si", "Si", "Si", "Si", "Si", "Si", "Si", "Si", "Si", "Si", "Si", "Si", "Pd", "Si", "Si", "Pd", "Cu", "Pd", "Pd", "Si", "Pd", "Pd", "Cu", "Cu", "Si", "Si", "Pd", "Cu", "Cu", "Si", "Si", "Si", "Pd", "Pd", "Pd", "Cu", "Cu", "Cu", "Pd", "Pd", "Pd", "Cu", "Cu", "Cu", "Pd", "Pd", "Pd", "Cu", "Cu", "Cu", "Pd", "Pd", "Pd", "Cu", "Cu", "Cu", "Pd", "Pd", "Pd", "Cu", "Cu", "Cu"], "cartesian_positions_angstrom": [[-9.139, -5.562, -15.252], [-2.784, -3.026, -15.104], [-3.932, -0.392, -14.927], [-4.992, -2.462, -14.366], [-10.241, -7.421, -14.33], [-3.924, -5.384, -13.969], [-6.185, -4.357, -13.655], [-7.325, -2.059, -13.484], [-5.895, -7.012, -13.568], [-9.171, -4.024, -13.448], [-1.95, -1.627, -13.012], [-3.94, -7.426, -12.41], [-7.898, -6.072, -12.726], [-5.292, -0.808, -12.368], [-3.796, -3.277, -12.331], [-10.232, -5.531, -11.685], [-6.074, -2.956, -11.581], [-5.269, -5.324, -11.514], [-8.272, -3.734, -11.335], [-2.495, -0.108, -11.018], [-4.043, -1.748, -10.358], [-7.543, -1.314, -10.392], [-3.847, -6.609, -10.043], [-7.734, -5.935, -10.322], [-2.876, -3.759, -9.688], [-1.759, -1.73, -9.081], [-5.822, -1.864, -8.834], [-5.783, -5.796, -8.903], [-9.564, -5.897, -8.843], [-1.925, -3.847, -7.508], [-5.746, -3.84, -7.553], [-1.976, -0.005, -7.48], [-5.786, -0.028, -7.385], [-7.744, 0.004, -6.106], [-3.852, -0.006, -6.083], [-7.666, -3.845, -6.171], [-3.847, -3.843, -6.137], [-3.846, -5.77, -4.76], [-7.693, -5.77, -4.76], [-7.693, -1.923, -4.76], [-3.846, -1.923, -4.76], [-5.77, -1.923, -3.4], [-1.923, -1.923, -3.4], [-5.77, -5.77, -3.4], [-9.616, -5.77, -3.4], [-5.77, 0.0, -2.04], [-1.923, 0.0, -2.04], [-5.77, -3.846, -2.04], [-9.616, -3.846, -2.04], [-3.846, -3.846, -0.68], [-7.693, -3.846, -0.68], [0.0, 0.0, -0.68], [-3.846, 0.0, -0.68], [-3.846, -1.923, 0.68], [-7.693, -1.923, 0.68], [-3.846, -5.77, 0.68], [-7.693, -5.77, 0.68], [-9.616, -5.77, 2.04], [-5.77, -5.77, 2.04], [-5.77, -1.923, 2.04], [-1.923, -1.923, 2.04], [-9.616, -3.846, 3.4], [-5.77, -3.846, 3.4], [-5.77, 0.0, 3.4], [-1.923, 0.0, 3.4], [-3.846, 0.0, 4.76], [0.0, 0.0, 4.76], [-3.846, -3.846, 4.76], [-7.693, -3.846, 4.76], [-7.728, -5.794, 6.161], [-3.832, -5.737, 6.111], [-3.854, -1.91, 6.094], [-7.683, -1.949, 6.137], [-1.958, -1.971, 7.45], [-5.732, -2.0, 7.491], [-5.752, -5.741, 7.446], [-9.657, -5.763, 7.562], [-1.832, -3.802, 8.981], [-5.604, -3.902, 8.902], [-5.31, -7.669, 8.715], [-6.482, -0.111, 8.68], [-2.843, -1.66, 9.824], [-7.501, -3.384, 10.204], [-7.342, -7.114, 10.16], [-9.43, -6.082, 10.101], [-5.394, -1.771, 10.206], [-7.781, -0.679, 10.593], [-3.813, -4.19, 10.477], [-5.102, -6.184, 10.98], [-7.376, -5.442, 11.948], [-9.3, -3.237, 11.888], [-9.2, -7.802, 12.226], [-2.419, -0.494, 12.112], [-4.098, -2.401, 12.3], [-2.568, -5.452, 12.494], [-6.654, -2.533, 12.473], [-4.97, -4.688, 12.855], [-4.067, -7.29, 12.968], [-7.673, -4.088, 14.006], [-1.094, -1.656, 13.843], [-6.36, -6.59, 13.972], [-3.634, -1.032, 14.31], [-8.828, -6.151, 14.372], [-2.488, -3.595, 14.396], [-3.852, -5.711, 14.803], [-5.201, -3.085, 14.672], [-6.358, -0.681, 14.585], [-6.387, -5.109, 15.801], [-7.656, -2.561, 15.788], [-1.216, -0.06, 15.667], [-9.004, -4.609, 16.553], [-2.525, -2.09, 16.566], [-7.586, -7.269, 16.517], [-3.942, -4.142, 16.82], [-5.159, -1.613, 16.758], [-10.263, -6.79, 16.775], [-6.366, -3.518, 17.885], [-7.584, -1.062, 17.839], [-5.018, -6.204, 17.766], [-8.894, -3.068, 18.615], [-2.424, -0.529, 18.579], [-7.586, -5.643, 18.461], [-3.901, -2.556, 18.863], [-5.095, -0.123, 18.812], [-2.629, -5.184, 18.782], [-6.34, -2.059, 20.024], [-3.807, -7.23, 19.821], [-5.083, -4.643, 19.827], [-1.193, -1.562, 20.772], [-6.417, -6.631, 20.543], [-7.66, -4.161, 20.609]]}}], "notes_on_the_results": {"notes": ["in all of its cells the two crystals have mixed, so the interface isn't abrupt: the barrier there is that of the mixed layer found, and not of the contact's own crystal and face, and the interface energy includes the heat of that reaction, as far as this thin cell and short search let it go", "the search could add or remove atoms at the chemical potentials given, as if from a reservoir, and the interface energy includes what that gained; had the two crystals been their only source, with pure elements left over, the same cells would give −1.03 J/m², or less if those elements reacted in turn"]}, "run_times": ["structure search with the learned potential PET-MAD, 6 runs (131 to 194 atoms): 688 to 1,281 s each on 16 vCPUs (AMD EPYC, Intel Xeon).", "r²SCAN relaxation in our DFT code, 4 runs (131 to 194 atoms): 235 to 321 s each on 16 vCPUs (AMD EPYC).", "r²SCAN single point in our DFT code (170 atoms): 1,943 s on 16 vCPUs (AMD EPYC).", "r²SCAN single point in our DFT code, 2 runs (131 to 168 atoms): 216 to 277 s each on 16 vCPUs (AMD EPYC).", "r²SCAN single point in our DFT code (194 atoms): 196 s on 60 vCPUs (AMD EPYC)."]}